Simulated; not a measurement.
{"title": "Later ligand exchange, on amorphous InGaZnO₄ with 6.9 OH per nm²: first AlMe₃ monomer binds at O–H and loses Me as CH₄; and in this step the grafted group loses Me as CH₄ to another O–H", "sort": "later ligand exchange", "process": "Steps of this sort occur in a precursor's half-cycle of atomic layer deposition. These molecules and this surface are one of many combinations that were calculated for comparison, and need not be a working process.", "equation": "O–H* + O–AlMe₂* → (O)₂AlMe* + CH₄", "notation": "A star marks what is bound to the surface. The atoms before a grafted atom count the surface's hydrogens that its ligands have taken, and it may be bonded to more. Me is methyl.", "surface": "amorphous InGaZnO₄ with 6.9 OH per nm², carrying the product of O–H* + AlMe₃ → O–AlMe₂* + CH₄. Its Al atom is bonded to one O and one OH of the face's own", "molecules": ["AlMe₃, trimethylaluminium (TMA)", "CH₄, methane"], "series": [{"series": "on several surfaces: first AlMe₃ monomer binds at X–H and loses Me as CH₄; and in this step the grafted group loses Me as CH₄ to another X–H", "what_changes": "the surface", "here": "amorphous InGaZnO₄ with 6.9 OH per nm²"}, {"series": "on amorphous InGaZnO₄ with 6.9 OH per nm²: first MMe₃ binds at O–H and loses Me as CH₄; and in this step the grafted group loses Me as CH₄ to another O–H", "what_changes": "the central atom M", "here": "Al"}, {"series": "on amorphous InGaZnO₄ with 6.9 OH per nm²: first AlL₃ binds at O–H and loses L as HL; and in this step the grafted group loses L as HL to another O–H", "what_changes": "the ligand L", "here": "Me"}, {"series": "on amorphous InGaZnO₄ with 6.9 OH per nm²: first a precursor of Al binds at O–H and loses Me as CH₄; and in this step the grafted group loses Me as CH₄ to another O–H", "what_changes": "the rest of the precursor", "here": "AlMe₃ monomer"}, {"series": "on amorphous InGaZnO₄ with 6.9 OH per nm²: AlMe₃ monomer loses one Me after another, the first as it arrives from the gas", "what_changes": "the number of ligands already lost", "here": 1}], "method": {"slab": "The slab was cut from a glass that the learned potential PET-MAD-S 1.6 quenched from the melt, and that r²SCAN+rVV10 relaxed to zero stress. Its lower part is held, and carries three split water molecules. That potential placed the water, and annealed the slab, and r²SCAN+rVV10 then chose among several forms. This is one patch of 1.2 nm² of one glass, whose sites differ from each other and from other patches'. For this record DFT relaxed all but the 49 held atoms of the slab's 113 (AlGa₁₂In₁₂Zn₁₂C₂H₁₉O₅₅), in a periodic cell of 10.83 by 10.76 Å at 88° (1.16 nm²) that is 30 Å high.", "dft": "Plane-wave PAW DFT in our DFT code, with a cutoff of 540 eV (around which the plane waves fade out), the Γ point alone, Gaussian smearing of 0.01 eV and a dipole correction. Each gas is one molecule in a box, at the same cutoff. Structures were converged on r²SCAN+rVV10's own forces, to 0.03 eV/Å unless a doubt says otherwise, by our optimiser, in which a learned potential only chooses the next point. Each energy is then a single point with a search for lower electronic states, magnetic ones included. The values in HSE06-D3(BJ), rev-vdW-DF2, RPBE and ωB97M-V are such single points on r²SCAN+rVV10's structures, and not those methods' own minima or saddles. RPBE has no dispersion term, so can put a state that dispersion binds, as it does a large adsorbed molecule, far too high.", "search": "Paths were searched with the potential PET-MAD (PET-MAD-S 1.6, learned from r²SCAN without spin), with D3(BJ) added. From 14 choices of reacting atoms it relaxed 275 poses with the bonds half made, tried to climb from 33 of them to saddles, and drove the bonds from 20 other starts, and found 46 paths, repeats included. The choices were of these sorts: at an OH bonded to one Al and one In, with that group's own hydrogen; at an OH bonded to one Ga and one In, with that group's own hydrogen; at an OH bonded to one Ga, with that group's own hydrogen; at an OH bonded to one Al and one In, with the proton of a neighbour, an OH bonded to one Ga and one In; at an O atom bonded to one Ga, one In and one Zn, with the proton of a neighbour, an OH bonded to one Ga. A second learned potential made 174 further searches for saddles. 9 of the lowest paths were then tried in DFT. The record gives one that runs downhill from the gas if there is one, and otherwise the lowest, preferring those without side reactions. Each saddle has a negative curvature in DFT, and was followed down on both sides. A lower path, or another reaction altogether, may exist.", "zero_point_terms": "They are harmonic, from the vibrations of 16 atoms at and around the reacting bonds, with all the others held. Each is for r²SCAN+rVV10's own states, and needn't suit a method whose value is between others.", "warnings": "The optimiser's points go through the program's interface for dynamics, which can warn of a trajectory's energy whenever the search jumps to an unrelated structure. A real change of electronic state at a given structure shows against its single point, and is then listed as a doubt."}, "known_errors": ["This sort of step missed our check against measurements. Against 4 measured apparent activation energies, of silanes with silica's OH and of water with Al–CH₃, with zero-point terms added, r²SCAN+rVV10 was off by 0.27 eV on average (31% of their mean size), and too low in 2. On the same structures the error was 0.26 eV (30%) in HSE06-D3(BJ), 0.28 eV (33%) in rev-vdW-DF2, 0.48 eV (56%) in RPBE. Of 5 differences over 0.3 eV between those cases, r²SCAN+rVV10 had the right sign in 3, and was off by 0.45 eV (55%) on average. One reference was measured in supercritical CO₂, and one is our slope through two measured rates. No barrier of a metal precursor, or on a nitride, was checked. As a rough test of energies, one molecule's ligand exchanges in r²SCAN+rVV10 released this share of a whole cycle's measured heat, which includes the film's condensation: 72% for Al₂O₃.", "In 97 random steps of this kind, searched with one potential, a second search with twice the tries found a path more than 0.1 eV lower, or one with no barrier, in 16, where barriers averaged 0.9 eV. Three slower ones hadn't ended, and neither search can find a mechanism that wasn't among its routes.", "On our structures, mostly of non-metals, VASP's single points repeated 133 of r²SCAN+rVV10's barriers to 0.008 eV on average (1% of their mean size), and 159 reaction energies to 0.012 eV (1%). A finer k-mesh moved such values by under 0.01 eV on average (under 1%), and by 0.17 eV at most.", "Energies are electronic ones, extrapolated to no smearing, with no zero-point, thermal or entropy terms and no spin–orbit coupling. They hold for this slab and coverage, and the slab's size wasn't varied for this case."], "reacting_bonds": {"site_and_mechanism": "at an OH bonded to one Ga and one In, with that group's own hydrogen", "bonds_to_form": ["H96–C106", "Al105–O82"], "bonds_to_break": ["O82–H96", "Al105–C106"]}, "outcome": "One saddle was found on the path.", "values": [{"quantity": "barrier", "definition": "The energy of the saddle less that of the surface before the step. The path itself starts 0.32 eV above the latter, and no barrier between those two was calculated.", "eV": {"r²SCAN+rVV10": 0.89, "HSE06-D3(BJ)": 1.06, "rev-vdW-DF2": 0.86, "RPBE": 1.35, "ωB97M-V": 1.12}, "agreement": "The slab's 4 methods with dispersion span 0.26 eV, or 29% of r²SCAN+rVV10's value.", "zero_point_term_to_add_eV": {"r²SCAN+rVV10": -0.07}}, {"quantity": "reverse barrier", "definition": "The energy of the saddle less that of the path's end.", "eV": {"r²SCAN+rVV10": 1.61, "HSE06-D3(BJ)": 1.67, "rev-vdW-DF2": 1.6, "RPBE": 1.9, "ωB97M-V": 1.74}, "agreement": "The slab's 4 methods with dispersion span 0.14 eV, or 9% of r²SCAN+rVV10's value.", "zero_point_term_to_add_eV": {"r²SCAN+rVV10": -0.09}}, {"quantity": "reaction energy", "definition": "The energy of the products apart less that of the surface before the step. It's negative where the step releases energy. The surface after was relaxed from this path's end, and may not be in its lowest form.", "eV": {"r²SCAN+rVV10": -0.57, "HSE06-D3(BJ)": -0.45, "rev-vdW-DF2": -0.61, "RPBE": -0.65, "ωB97M-V": -0.46}, "agreement": "The slab's 4 methods with dispersion agree on the sign, and span 0.16 eV, or 28% of r²SCAN+rVV10's value. RPBE, without dispersion, has the same sign as r²SCAN+rVV10.", "zero_point_term_to_add_eV": {"r²SCAN+rVV10": -0.01}}, {"quantity": "reaction energy before anything leaves", "definition": "The energy of the path's end less that of the surface before the step.", "eV": {"r²SCAN+rVV10": -0.72, "HSE06-D3(BJ)": -0.61, "rev-vdW-DF2": -0.73, "RPBE": -0.56, "ωB97M-V": -0.62}, "agreement": "The slab's 4 methods with dispersion agree on the sign, and span 0.12 eV, or 17% of r²SCAN+rVV10's value. RPBE, without dispersion, has the same sign as r²SCAN+rVV10.", "zero_point_term_to_add_eV": {"r²SCAN+rVV10": 0.03}}, {"quantity": "desorption energy of what leaves", "definition": "The energy of the products apart less that of the path's end. It includes the surface's relaxation afterwards, and no barrier to it was searched for.", "eV": {"r²SCAN+rVV10": 0.15, "HSE06-D3(BJ)": 0.17, "rev-vdW-DF2": 0.12, "RPBE": -0.1, "ωB97M-V": 0.15}, "agreement": "The slab's 4 methods with dispersion agree on the sign, and span 0.05 eV, or 33% of r²SCAN+rVV10's value. RPBE, without dispersion, has the opposite sign to r²SCAN+rVV10.", "zero_point_term_to_add_eV": {"r²SCAN+rVV10": -0.04}}], "rate_constants": {"about": "log₁₀ of rates in s⁻¹ over one saddle at one site, by harmonic transition-state theory. Each takes its method's energies, and r²SCAN+rVV10's quantum vibrations of the atoms that the zero-point terms cover, with those under 50 cm⁻¹ raised to that. The spread is that of the methods with dispersion. It isn't the whole error, since tunnelling, other paths, anharmonic motion and the other atoms' entropy are left out. None is given where a barrier is too low for the theory, or from a molecule that the method binds by under 3kT. They haven't been checked against measurements, and aren't rates of growth or etching.", "tables": [{"of": "From the surface before the step over the saddle.", "rates": [{"celsius": 100, "log10_per_second": {"r²SCAN+rVV10": 0.6, "HSE06-D3(BJ)": -1.6, "rev-vdW-DF2": 0.9, "RPBE": -5.6, "ωB97M-V": -2.6}, "spread_in_decades": 3.5}, {"celsius": 200, "log10_per_second": {"r²SCAN+rVV10": 2.9, "HSE06-D3(BJ)": 1.1, "rev-vdW-DF2": 3.1, "RPBE": -2.0, "ωB97M-V": 0.4}, "spread_in_decades": 2.7}, {"celsius": 300, "log10_per_second": {"r²SCAN+rVV10": 4.3, "HSE06-D3(BJ)": 2.9, "rev-vdW-DF2": 4.6, "RPBE": 0.3, "ωB97M-V": 2.3}, "spread_in_decades": 2.3}, {"celsius": 400, "log10_per_second": {"r²SCAN+rVV10": 5.4, "HSE06-D3(BJ)": 4.1, "rev-vdW-DF2": 5.6, "RPBE": 2.0, "ωB97M-V": 3.6}, "spread_in_decades": 2.0}]}, {"of": "Backwards from the path's end over the saddle. The molecule can desorb instead, so this doesn't rank gases by how readily they react.", "rates": [{"celsius": 100, "log10_per_second": {"r²SCAN+rVV10": -9.7, "HSE06-D3(BJ)": -10.4, "rev-vdW-DF2": null, "RPBE": null, "ωB97M-V": -11.4}}, {"celsius": 200, "log10_per_second": {"r²SCAN+rVV10": null, "HSE06-D3(BJ)": -6.1, "rev-vdW-DF2": null, "RPBE": null, "ωB97M-V": null}}]}]}, "notes": ["A separate search over sites and conformers found no product of this equation alone that lies more than 0.05 eV below this path's."], "states": {"about": "All of these are r²SCAN+rVV10's, unless a key names another method. An atom's number is its place in the cell, and a bonded neighbour is any atom within about 1.3 times the sum of the covalent radii, which at a saddle can be a mere contact. Energies count from the surface before the step, with any arriving gas far away. An imaginary wavenumber is from DFT's curvature along a direction that the optimiser's model gave, so its size is a lower limit. Stiff vibrations are the harmonic ones above 1300 cm⁻¹, of the atoms around the reacting bonds alone. A slab's gap and edges are those of the whole thin slab at its k-points, surface states and underside included, so they aren't the material's own. Where a molecule has no bound empty level, its LUMO is a state of its box. The dipole is the whole cell's, and is positive where its positive end is on top.", "in_order": [{"state": "the surface before the step", "is": "a minimum", "energy_eV": 0.0, "lengths_Å": {"H96–C106": 5.74, "Al105–O82": 3.9, "O82–H96": 0.96, "Al105–C106": 1.97}, "bonded_neighbours_Å": {"O82": "H96 0.96, Ga84 1.92, In63 2.10", "H96": "O82 0.96", "Al105": "O76 1.82, O100 1.86, C110 1.97, C106 1.97", "C106": "H109 1.10, H107 1.10, H108 1.10, Al105 1.97"}, "bader_charges_e": {"O82": -1.26, "H96": 0.6, "Al105": 2.47, "C106": -0.72}, "gap_eV": {"r²SCAN+rVV10": 1.65, "HSE06-D3(BJ)": 2.55}, "band_edges_from_the_vacuum_eV": {"r²SCAN+rVV10": {"highest_filled": -6.0, "lowest_empty": -4.35}, "HSE06-D3(BJ)": {"highest_filled": -6.6, "lowest_empty": -4.05}}, "dipole_e_Å": -0.62}, {"state": "the path's start", "is": "a minimum", "energy_eV": 0.32, "lengths_Å": {"H96–C106": 2.31, "Al105–O82": 3.2, "O82–H96": 0.97, "Al105–C106": 1.97}, "other_bonds_since_the_reactants": "Ga51–O68, Zn75–O100 and O103–Al105 formed, and O100–Al105 parted"}, {"state": "the saddle", "is": "a saddle", "energy_eV": 0.89, "lengths_Å": {"H96–C106": 1.32, "Al105–O82": 2.83, "O82–H96": 1.33, "Al105–C106": 2.11}, "angles_deg": {"O82–H96–C106": 172, "Al105–C106–H96": 68, "H96–O82–Al105": 41, "C106–Al105–O82": 63}, "imaginary_wavenumber_per_cm": 938, "bonded_neighbours_Å": {"O82": "Ga84 1.86, In63 2.02", "H96": "C106 1.32", "Al105": "O76 1.78, O103 1.80, C110 1.95, C106 2.11", "C106": "H108 1.09, H107 1.09, H109 1.10, H96 1.32, Al105 2.11"}, "bader_charges_e": {"O82": -1.24, "H96": 0.41, "Al105": 2.49, "C106": -0.63}, "gap_eV": {"r²SCAN+rVV10": 1.94, "HSE06-D3(BJ)": 3.07}, "dipole_e_Å": -0.55, "other_bonds_since_the_reactants": "Ga51–O68, Zn75–O100 and O103–Al105 formed, and In63–O72, Ga84–O103 and O100–Al105 parted"}, {"state": "the path's end", "is": "a minimum", "energy_eV": -0.72, "lengths_Å": {"H96–C106": 1.09, "Al105–O82": 1.83, "O82–H96": 3.89, "Al105–C106": 4.69}, "bonded_neighbours_Å": {"O82": "Al105 1.83, Ga84 1.89, In63 2.06", "H96": "C106 1.09", "Al105": "O76 1.80, O82 1.83, O103 1.83, C110 1.93", "C106": "H107 1.09, H108 1.09, H109 1.09, H96 1.09"}, "bader_charges_e": {"O82": -1.4, "H96": 0.02, "Al105": 2.5, "C106": 0.0}, "gap_eV": {"r²SCAN+rVV10": 2.0, "HSE06-D3(BJ)": 3.13}, "dipole_e_Å": -0.68, "other_bonds_since_the_reactants": "Ga51–O68, Zn75–O100 and O103–Al105 formed, and In63–O72, Ga84–O103 and O100–Al105 parted"}, {"state": "the surface after the step", "is": "a minimum", "lengths_Å": {"Al105–O82": 1.83}, "stiff_vibrations_per_cm": [1442, 1446, 3014, 3086, 3099, 3697], "bonded_neighbours_Å": {"O82": "Al105 1.83, Ga84 1.89, In63 2.06", "Al105": "O76 1.80, O103 1.83, O82 1.83, C110 1.94"}, "bader_charges_e": {"O82": -1.4, "Al105": 2.5}, "gap_eV": {"r²SCAN+rVV10": 2.0, "HSE06-D3(BJ)": 3.13}, "band_edges_from_the_vacuum_eV": {"r²SCAN+rVV10": {"highest_filled": -6.5, "lowest_empty": -4.5}, "HSE06-D3(BJ)": {"highest_filled": -7.33, "lowest_empty": -4.2}}, "dipole_e_Å": -0.68, "other_bonds_since_the_reactants": "Ga51–O68, Zn75–O100 and O103–Al105 formed, and In63–O72, Ga84–O103 and O100–Al105 parted"}, {"state": "the leaving gas", "is": "a molecule of CH₄", "lengths_Å": {"H96–C106": 1.09}, "bonded_neighbours_Å": {"H96": "C106 1.09", "C106": "H108 1.09, H107 1.09, H96 1.09, H109 1.09"}, "bader_charges_e": {"H96": -0.01, "C106": 0.02}, "homo_lumo_gap_eV": {"r²SCAN+rVV10": 9.74, "HSE06-D3(BJ)": 10.18}}]}, "structures": {"about": "Positions in Å of the reacting groups and the atoms that hold them, with the vacuum along +z. The slab is periodic in its plane, so two bonded atoms may be printed a cell apart. The minima and saddles are r²SCAN+rVV10's.", "the path's start": "In63 1.73 2.47 16.14; O76 3.57 3.50 16.19; O82 0.68 3.95 17.17; Ga84 0.24 5.18 15.77; H96 1.19 4.39 17.87; O103 2.33 6.02 15.57; Al105 3.57 5.24 16.72; C106 3.05 5.57 18.59; H107 3.79 5.09 19.24; H108 2.07 5.34 19.04; H109 3.16 6.65 18.74; C110 5.41 5.89 16.39", "the saddle": "In63 1.68 2.41 16.24; O76 3.59 3.44 16.20; O82 0.95 4.04 17.19; Ga84 0.24 5.10 15.84; H96 1.90 4.71 17.83; O103 2.37 6.05 15.55; Al105 3.49 5.16 16.65; C106 2.73 5.40 18.60; H107 3.63 4.95 19.04; H108 1.94 5.28 19.35; H109 2.86 6.48 18.51; C110 5.28 5.93 16.68", "the path's end": "In63 1.62 2.38 16.23; O76 3.55 3.43 16.22; O82 1.19 4.18 17.12; Ga84 0.19 5.10 15.80; H96 0.60 7.57 18.93; O103 2.33 6.04 15.50; Al105 2.84 4.94 16.87; C106 1.05 8.37 19.52; H107 1.64 7.94 20.32; H108 0.27 8.99 19.95; H109 1.69 8.98 18.89; C110 3.77 5.92 18.26"}, "run_times": ["search for the lowest product with the learned potential PET-MAD and D3(BJ), 2 runs (113 to 118 atoms): 379 to 458 s each on 16 vCPUs (AMD EPYC, Intel Xeon).", "first guesses at the step's saddles with the learned potential PET-MAD and D3(BJ), 2 runs (113 to 118 atoms): 409 to 586 s each on 16 vCPUs (AMD EPYC).", "relaxations with a learned potential, and not DFT, 2 runs (108 to 113 atoms): 22 to 46 s each on one shared H100.", "checks of the proposed structures with the learned potential PET-MAD and D3(BJ), 3 runs (113 to 118 atoms): 42 to 104 s each on 8 vCPUs (AMD EPYC, Intel Xeon).", "r²SCAN+rVV10 relaxation in our DFT code, with the learned potential PET-MAD choosing the steps, 11 runs (105 to 113 atoms): 48 to 85 s each on 16 vCPUs (AMD EPYC, Intel Xeon, Intel Xeon 6975P-C).", "r²SCAN+rVV10 single point in our DFT code, with a search for lower electronic states, 15 runs (105 to 113 atoms): 49 to 701 s each on 16 vCPUs (AMD EPYC, Intel Xeon).", "r²SCAN+rVV10 relaxation of a molecule in our DFT code, with the learned potential PET-MAD choosing the steps, 3 runs (5 to 13 atoms): 15 to 43 s each on 8 vCPUs (AMD EPYC, Intel Xeon).", "r²SCAN+rVV10 single point of a molecule in our DFT code, with a search for lower electronic states, 3 runs (5 to 13 atoms): 17 to 34 s each on 8 vCPUs (AMD EPYC, Intel Xeon).", "search for the step's paths with the learned potential PET-MAD and D3(BJ) (113 atoms): 6,155 s on 16 vCPUs (AMD EPYC).", "searches for saddles and their ends with a learned potential, and not DFT, 3 runs (113 atoms): 23 to 266 s each on one shared H100.", "turning groups about their bonds, with no energies: 2 s on 4 vCPUs (Intel Xeon).", "r²SCAN+rVV10 search for saddles and their ends in our DFT code, with the learned potential PET-MAD choosing the steps (113 atoms): 1,470 s on 16 vCPUs (AMD EPYC).", "rev-vdW-DF2 single point of a molecule in our DFT code, with a search for lower electronic states (5 atoms): 27 s on 8 vCPUs (Intel Xeon).", "RPBE single point of a molecule in our DFT code, with a search for lower electronic states (5 atoms): 15 s on 8 vCPUs (Intel Xeon).", "HSE06-D3(BJ) single point of a molecule in our DFT code, with a search for lower electronic states (5 atoms): 28 s on 8 vCPUs (Intel Xeon).", "ωB97M-V single point of a molecule in our DFT code, with a search for lower electronic states (5 atoms): 85 s on 8 vCPUs (Intel Xeon).", "rev-vdW-DF2 single point in our DFT code, with a search for lower electronic states (113 atoms): 148 s on 16 vCPUs (Intel Xeon).", "RPBE single point in our DFT code, with a search for lower electronic states (113 atoms): 96 s on 16 vCPUs (Intel Xeon).", "HSE06-D3(BJ) single point in our DFT code, with a search for lower electronic states (113 atoms): 772 s on 16 vCPUs (Intel Xeon).", "ωB97M-V single point in our DFT code, with a search for lower electronic states (113 atoms): 778 s on 16 vCPUs (AMD EPYC).", "rev-vdW-DF2 single points on 3 structures in our DFT code, with a search for lower electronic states (113 atoms): 185 s on 16 vCPUs (Intel Xeon).", "RPBE single points on 3 structures in our DFT code, with a search for lower electronic states (113 atoms): 171 s on 16 vCPUs (AMD EPYC).", "HSE06-D3(BJ) single points on 3 structures in our DFT code, with a search for lower electronic states (113 atoms): 1,432 s on 16 vCPUs (Intel Xeon).", "ωB97M-V single points on 3 structures in our DFT code, with a search for lower electronic states (113 atoms): 1,942 s on 16 vCPUs (AMD EPYC).", "r²SCAN+rVV10 force constants by finite differences in our DFT code, 4 runs (108 to 113 atoms): 773 to 2,479 s each on 16 vCPUs (AMD EPYC, Intel Xeon).", "r²SCAN+rVV10 force constants by finite differences in our DFT code (5 atoms): 155 s on 8 vCPUs (Intel Xeon)."]}